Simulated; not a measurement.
{"formula": "Zr2CuSb3", "space_group": "P-4m2", "property": "surface energy and work function", "of": {"face": "(1 0 1)", "terminations": ["half a plane of Sb, with Cu at 0.44 Å beneath it as cut", "half a plane of Sb, with Sb at 0.91 Å and Sb at 1.35 Å beneath it as cut"]}, "method": {"name": "r²SCAN on a slab", "program": "dft"}, "notes": ["The cut leaves half of one plane on each side, and a face that ends in a whole plane can have very different values.", "The cut breaks 14.8 Zr–Sb (2.94 to 3.10 Å), 5.4 Cu–Sb (2.78 Å) and 2.7 Zr–Cu (3.00 Å) bonds per nm², for the two new faces together.", "The slab's two sides differ, so its energy and stress are their means, and any pair of numbers is in the order of the terminations.", "The slab is bare and stoichiometric. A learned potential (PET-OMat) chose its cut and starting positions, from which r²SCAN relaxed it, with its middle held.", "The values leave out spin–orbit coupling."], "caution": "Some of these results are doubtful; see the notes after them.", "structure": {"cell": {"a": 3.926, "c": 8.633}, "sites": [["Zr", "2g", 0, 0.5, 0.2634], ["Cu", "1a", 0, 0, 0], ["Sb", "1b", 0.5, 0.5, 0], ["Sb", "2g", 0, 0.5, 0.623]], "relaxed_in": "r²SCAN", "starting_structure": "a measured one from the Crystallography Open Database", "slab": {"atoms": 48, "thickness_A": 14.3, "surface_cell": {"a": 3.93, "b": 18.97, "gamma": 90.0}}}, "values": {"mean_surface_energy_J_per_m2": null, "work_function_eV": null}, "ground_state": {"method": "r²SCAN", "program": "dft", "energy_above_hull_meV_per_atom": 65, "magnetic_order": "none"}, "notes_on_the_results": {"notes": ["More than 3.5 Å below the face, neighbouring atoms move 1.0 Å against each other as the slab relaxes, so it may no longer be a piece of this crystal. So its figures are unreliable, and none is given as a value."], "on_the_method": {"known_error": "None applies, since it gives no value."}}, "run_times": {"this_property": ["The learned potential PET-OMat, first guess at the structure, which DFT may not use (6 atoms): 12 s on 4 vCPUs (AMD EPYC).", "The learned potential PET-OMat, screening and relaxations of candidate slabs, 3 runs (at most 112 atoms): from 70 s (1 face) to 4.0 min (12 faces) on 16 vCPUs (AMD EPYC), summing to 6.3 min.", "r²SCAN relaxation in a fixed cell, 6 runs (cell with vacuum): from 20 s (12 atoms, 100 k-points, 4 steps) to 5.5 min (48 atoms, 20 k-points, 9 steps) on 16 vCPUs (AMD EPYC), summing to 16 min.", "r²SCAN single point, 4 runs: from 24 s (12 atoms, 196 k-points, cell with vacuum) to 64 s (6 atoms, 1,596 k-points) on 4 vCPUs (AMD EPYC), summing to 2.5 min.", "r²SCAN single point, 7 runs: from 50 s (12 atoms, 714 k-points) to 3.9 min (48 atoms, 42 k-points, cell with vacuum) on 16 vCPUs (AMD EPYC), summing to 15 min.", "Together these used 10 vCPU-hours.", "These runs were for 6 cuts of its faces together."]}}